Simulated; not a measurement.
{"formula": "NaBa3OsO6", "space_group": "R-3c", "property": "refractive index and optical absorption", "method": {"name": "r²SCAN by independent particles, moved to HSE06's gap, without excitons, local fields, phonons or spin–orbit coupling", "program": "dft", "known_error": "We have no test on magnets, and in our tests on 54 other crystals with direct gaps over 1.2 eV, it missed the refractive index measured below the gap by 3% on average."}, "notes": ["In a magnet one shift for all transitions is crude, and those within an ion's own shell, which colour many such crystals, are missing. If p, d or f levels of Os form a band edge, spin–orbit coupling mixes them, which can brighten a weak or forbidden transition, though not one that parity forbids.", "Spin–orbit coupling, which is left out, may change the gap and this spectrum.", "The onsets share the error of HSE06's gap. In our one test on a magnet of a 4d or 5d metal HSE06's gap was about 2 eV wider than the measured one, and in 44 magnetic insulators of 3d metals it missed by 0.7 eV on average.", "Coordinates of k are in the reciprocal axes of the conventional cell.", "The remaining notes are on the crystal's structure and ground state.", "With spin–orbit coupling a gap in r²SCAN is usually too narrow, so it needn't be nearer the real one than the gap without.", "The magnetic orders were compared without spin–orbit coupling, which is strong on Os, and can change which is lowest.", "r²SCAN can choose the wrong magnetic order, or give one to a crystal that really has none."], "caution": "The crystal's structure or ground state is in some doubt; see the notes after the results.", "values": {"refractive_index_at_long_wavelengths": 2.08, "electronic_permittivity": 4.32, "refractive_index_at_589_nm": 2.18, "refractive_index_at_589_nm_by_polarisation": {"across c": 2.16, "along c": 2.21}, "birefringence_at_long_wavelengths": 0.021, "birefringence_at_589_nm": 0.051, "abbe_number": 8.8, "onset_of_direct_absorption_at_1_per_μm_eV": 2.79, "onset_above_band_gap_eV": 0.02, "onset_of_direct_absorption_at_10_per_μm_eV": 2.88, "direct_absorption_at_589_nm_per_μm": 0, "efficiency_of_an_ideal_solar_cell_0.5_μm_thick_by_direct_absorption_percent": 4.5}, "structure": {"cell": {"a": 10.168, "c": 11.9}, "sites": [["Na", "6a", 0, 0, 0.25], ["Ba", "18e", 0.355, 0, 0.25], ["Os", "6b", 0, 0, 0], ["O", "36f", 0.0171, 0.1663, 0.4014]], "relaxed_in": "r²SCAN", "starting_structure": "a guess, made by putting other elements into another crystal's structure, and relaxing or resizing it with learned potentials"}, "ground_state": {"method": "r²SCAN", "program": "dft", "energy_above_hull_meV_per_atom": 0, "magnetic_order": "antiferromagnetic"}, "notes_on_the_results": {"notes": ["Every transition is moved up by 1.22 eV, which makes the least direct gap 2.79 eV, as in HSE06. That is also its band gap, to within 0.02 eV.", "The transition across r²SCAN's least direct gap, at the zone-boundary point k = (0.5, 0, 0.5), is weak: its Kane energy 2|p|²/m is 0.07 eV, as a mean over polarisations (0.10 across c and 0.00 along c). The first transition at that point whose mean Kane energy is 1 eV or more lies 2.39 eV higher. But absorption is strong just above that gap, so the transition across the least direct gap doesn't describe the edge.", "The polarisations' onsets lie close together: their spread, from where one reaches 1 per μm to where all do, is 0.05 eV.", "Up to 10 eV, the mean ε₂, smoothed by 0.1 eV, has peaks of 2.7 at 3.0 eV, 5.1 at 5.2 eV, 1.9 at 6.3 eV and 6.8 at 9.0 eV.", "Sunlight (AM1.5G) offers 3.3 mA/cm² above the band gap of 2.77 eV, of which a film 500 nm thick on a mirror, with no reflection at its front, absorbs 2.0. With only the radiative loss of a perfect absorber with that gap, a film's efficiency would be 4.5%.", "The remaining notes are on the crystal's structure and ground state.", "Without a U, the gap in r²SCAN of a compound with moments on an open d shell can be several times too narrow."]}, "run_times": {"this_property": ["HSE06 single point with band energies (22 atoms, 3×3×3 k-mesh, bands at 4 k-points, spin-polarised): 43 s on 16 vCPUs (AMD EPYC).", "r²SCAN single point with independent-particle optics (22 atoms, 112 k-points, 204 bands, k·p interpolation between the k-points, spin-polarised): 72 s on 16 vCPUs (Intel Xeon).", "r²SCAN single point with independent-particle optics (22 atoms, 112 k-points, 1 k-point for the optics, 73 empty bands, spin-polarised): 36 s on 16 vCPUs (Intel Xeon).", "Together these used 40 vCPU-minutes."]}}